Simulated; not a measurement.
{"material": "amorphous Ga₂Zr₂O₇ on GaN", "family": "amorphous insulators on GaN and silicon carbide", "design": {"channel": "GaN", "host": "Zr", "guest": "Ga", "share": 0.5, "nitrogen": 0}, "what": "one periodic stack of amorphous Ga₂Zr₂O₇ and GaN(0001), with two interfaces", "formula": "Ga140Zr20H18N120O79", "method": "Quenched from the melt with the learned potential PET-MAD, and partly relaxed in r²SCAN with the channel's inner planes held. The barriers use this stack's line-up, HSE06 edges for the channel, and dielectric-dependent PBE0 edges for the vibrating glass. The channel is two mirrored halves, whose backs are capped with hydrogen and face each other across a gap.", "check_against_measurements": {"summary": "Barriers for holes were compared with 18 photoemission values from three groups, mostly of simple oxides on GaN. A change of insulator within one group's values was 0.63 eV off, against 1.03 eV for predicting no change, but among the metal oxides alone it was hardly better than predicting no change. Barriers for electrons failed the same check (1.6 eV off, no better than no change), and oxynitrides, the interface's own dipole and the other properties are unchecked.", "properties": {"barrier for holes": {"bar": "missed, with an error in a change of 0.63 eV, where 0.5 was allowed and predicting no change gives 1.03", "least_change_taken_as_resolved": "0.65 eV"}}, "failed": {"barrier for electrons": "an error in a change of 1.63 eV, against a bar of 0.50 and 1.60 for predicting no change"}}, "known_limit": "Against 12 measured cases on GaN and SiC, ten of this method's conduction edges were within about 0.8 eV, as often high as low. MgO's was about 3 eV too low, and that of an oxide of Al and Ti 1.5 eV too high. So a change in the barrier for electrons between insulators was no better than predicting none.", "caveats": ["By our own rule, a cell is partly crystallised if its cations' strongest Bragg peak is over half a perfect crystal's. Glassy ones have 0.15 to 0.4 of it, and some lie between.", "The hybrid's gaps of these glasses can miss those of real films by about 2 eV either way. Silica's is 9.9 eV against a measured 8.9 (Afanas'ev and Stesmans, 2000), and MgO's barriers on GaN are 2.3 eV for holes and 0.1 for electrons, against a measured 1.2 and 2.8 (Supardan and colleagues, 2019)."], "against_photoemission": "This very pair wasn't compared. In the check's Ga₂O₃ on GaN, the insulator's conduction edge over the channel's valence edge is 0.38 eV below one group's measured value, and the barrier for holes is within 0.1 eV of one group's measured value. In the check's ZrO₂ on GaN, the insulator's conduction edge over the channel's valence edge is 0.32 eV below one group's measured value, and the barrier for holes is 0.75 eV above one group's measured value. This design may miss by another amount.", "quench_ps": 13.8, "partly_crystallised": false, "strongest_bragg_peak_of_the_cations": 0.258, "barriers_ev": {"electrons": 1.437, "holes": 1.057}, "r2scan_gap_at_one_k_point_ev": 1.917, "largest_force_left_ev_angstrom": 0.289, "structure_from_learned_potential": {"lattice_angstrom": [[9.567, 5.524, 0.0], [-9.567, 5.524, 0.0], [0.0, 0.0, 46.647]], "sites_fractional": [["Ga", 0.001, 0.4988, 0.6003], ["Ga", 0.1637, 0.8334, 0.6012], ["Ga", 0.0045, 0.9985, 0.5992], ["Ga", 0.1688, 0.3302, 0.6026], ["Ga", 0.3385, 0.6737, 0.602], ["Ga", 0.3298, 0.1635, 0.5987], ["Ga", 0.5033, 0.5021, 0.6043], ["Ga", 0.6694, 0.8331, 0.6021], ["Ga", 0.5011, 0.0014, 0.6015], ["Ga", 0.6697, 0.3337, 0.5994], ["Ga", 0.8365, 0.6639, 0.5996], ["Ga", 0.8375, 0.1656, 0.602], ["N", 0.1682, 0.6668, 0.5879], ["N", 0.3327, 0.9965, 0.5872], ["N", 0.1668, 0.1679, 0.5861], ["N", 0.335, 0.5023, 0.5899], ["N", 0.5055, 0.8364, 0.588], ["N", 0.5004, 0.3344, 0.5881], ["N", 0.6687, 0.6671, 0.5883], ["N", 0.8347, 0.9983, 0.5881], ["N", 0.6708, 0.1661, 0.5878], ["N", 0.8358, 0.4974, 0.5863], ["N", 0.9998, 0.8308, 0.5859], ["N", 0.0028, 0.3326, 0.5881], ["Ga", 0.1671, 0.6669, 0.546], ["Ga", 0.3331, 0.9989, 0.5455], ["Ga", 0.1664, 0.1672, 0.545], ["Ga", 0.3336, 0.5002, 0.5469], ["Ga", 0.5009, 0.8338, 0.546], ["Ga", 0.5001, 0.3344, 0.546], ["Ga", 0.6664, 0.6667, 0.5462], ["Ga", 0.833, 0.9995, 0.546], ["Ga", 0.6675, 0.1663, 0.5459], ["Ga", 0.834, 0.4997, 0.545], ["Ga", 0.0003, 0.833, 0.545], ["Ga", 0.0005, 0.3329, 0.5461], ["N", 0.0, 0.5, 0.5321], ["N", 0.1667, 0.8333, 0.5321], ["N", 0.0, 0.0, 0.5321], ["N", 0.1667, 0.3333, 0.5321], ["N", 0.3333, 0.6667, 0.5321], ["N", 0.3333, 0.1667, 0.5321], ["N", 0.5, 0.5, 0.5321], ["N", 0.6667, 0.8333, 0.5321], ["N", 0.5, 0.0, 0.5321], ["N", 0.6667, 0.3333, 0.5321], ["N", 0.8333, 0.6667, 0.5321], ["N", 0.8333, 0.1667, 0.5321], ["Ga", 0.0, 0.5, 0.4901], ["Ga", 0.1667, 0.8333, 0.4901], ["Ga", 0.0, 0.0, 0.4901], ["Ga", 0.1667, 0.3333, 0.4901], ["Ga", 0.3333, 0.6667, 0.4901], ["Ga", 0.3333, 0.1667, 0.4901], ["Ga", 0.5, 0.5, 0.4901], ["Ga", 0.6667, 0.8333, 0.4901], ["Ga", 0.5, 0.0, 0.4901], ["Ga", 0.6667, 0.3333, 0.4901], ["Ga", 0.8333, 0.6667, 0.4901], ["Ga", 0.8333, 0.1667, 0.4901], ["N", 0.1667, 0.6667, 0.4764], ["N", 0.3333, 1.0, 0.4764], ["N", 0.1667, 0.1667, 0.4764], ["N", 0.3333, 0.5, 0.4764], ["N", 0.5, 0.8333, 0.4764], ["N", 0.5, 0.3333, 0.4764], ["N", 0.6667, 0.6667, 0.4764], ["N", 0.8333, 1.0, 0.4764], ["N", 0.6667, 0.1667, 0.4764], ["N", 0.8333, 0.5, 0.4764], ["N", 0.0, 0.8333, 0.4764], ["N", 1.0, 0.3333, 0.4764], ["Ga", 0.1667, 0.6667, 0.4345], ["Ga", 0.3333, 1.0, 0.4345], ["Ga", 0.1667, 0.1667, 0.4345], ["Ga", 0.3333, 0.5, 0.4345], ["Ga", 0.5, 0.8333, 0.4345], ["Ga", 0.5, 0.3333, 0.4345], ["Ga", 0.6667, 0.6667, 0.4345], ["Ga", 0.8333, 1.0, 0.4345], ["Ga", 0.6667, 0.1667, 0.4345], ["Ga", 0.8333, 0.5, 0.4345], ["Ga", 0.0, 0.8333, 0.4345], ["Ga", 1.0, 0.3333, 0.4345], ["N", 0.0, 0.5, 0.4207], ["N", 0.1667, 0.8333, 0.4207], ["N", 0.0, 0.0, 0.4207], ["N", 0.1667, 0.3333, 0.4207], ["N", 0.3333, 0.6667, 0.4207], ["N", 0.3333, 0.1667, 0.4207], ["N", 0.5, 0.5, 0.4207], ["N", 0.6667, 0.8333, 0.4207], ["N", 0.5, 0.0, 0.4207], ["N", 0.6667, 0.3333, 0.4207], ["N", 0.8333, 0.6667, 0.4207], ["N", 0.8333, 0.1667, 0.4207], ["Ga", 0.0, 0.5, 0.3788], ["Ga", 0.1667, 0.8333, 0.3788], ["Ga", 0.0, 0.0, 0.3788], ["Ga", 0.1667, 0.3333, 0.3788], ["Ga", 0.3333, 0.6667, 0.3788], ["Ga", 0.3333, 0.1667, 0.3788], ["Ga", 0.5, 0.5, 0.3788], ["Ga", 0.6667, 0.8333, 0.3788], ["Ga", 0.5, 0.0, 0.3788], ["Ga", 0.6667, 0.3333, 0.3788], ["Ga", 0.8333, 0.6667, 0.3788], ["Ga", 0.8333, 0.1667, 0.3788], ["N", 0.1667, 0.6667, 0.3651], ["N", 0.3333, 1.0, 0.3651], ["N", 0.1667, 0.1667, 0.3651], ["N", 0.3333, 0.5, 0.3651], ["N", 0.5, 0.8333, 0.3651], ["N", 0.5, 0.3333, 0.3651], ["N", 0.6667, 0.6667, 0.3651], ["N", 0.8333, 1.0, 0.3651], ["N", 0.6667, 0.1667, 0.3651], ["N", 0.8333, 0.5, 0.3651], ["N", 0.0, 0.8333, 0.3651], ["N", 1.0, 0.3333, 0.3651], ["H", 0.3333, 1.0, 0.3432], ["H", 0.1667, 0.1667, 0.3432], ["H", 0.3333, 0.5, 0.3432], ["H", 0.5, 0.8333, 0.3432], ["H", 0.6667, 0.6667, 0.3432], ["H", 0.6667, 0.1667, 0.3432], ["H", 0.8333, 0.5, 0.3432], ["H", 0.0, 0.8333, 0.3432], ["H", 1.0, 0.3333, 0.3432], ["Ga", 0.0072, 0.5051, 0.9975], ["Ga", 0.1754, 0.8347, 0.9979], ["Ga", 0.0021, 0.0022, 0.9979], ["Ga", 0.1738, 0.3335, 0.9994], ["Ga", 0.3333, 0.6687, 0.0002], ["Ga", 0.336, 0.1663, 0.0002], ["Ga", 0.5053, 0.5017, 0.0], ["Ga", 0.6677, 0.8324, 0.0072], ["Ga", 0.505, 0.0072, 0.9999], ["Ga", 0.6722, 0.3398, 0.0002], ["Ga", 0.8402, 0.6703, 0.9991], ["Ga", 0.8385, 0.172, 0.0012], ["N", 0.1696, 0.6689, 0.0144], ["N", 0.3375, 0.0013, 0.0143], ["N", 0.1672, 0.1653, 0.0136], ["N", 0.3386, 0.5024, 0.0136], ["N", 0.5026, 0.8375, 0.0134], ["N", 0.5027, 0.335, 0.0135], ["N", 0.6695, 0.6671, 0.0149], ["N", 0.8361, 0.0012, 0.0134], ["N", 0.6723, 0.1726, 0.0142], ["N", 0.8402, 0.5038, 0.0135], ["N", 0.0076, 0.839, 0.0118], ["N", 0.0079, 0.3373, 0.0128], ["Ga", 0.1662, 0.6669, 0.0554], ["Ga", 0.333, 0.9996, 0.0555], ["Ga", 0.1668, 0.1666, 0.0553], ["Ga", 0.3338, 0.5, 0.0553], ["Ga", 0.4982, 0.8338, 0.0562], ["Ga", 0.5002, 0.3331, 0.0555], ["Ga", 0.667, 0.6647, 0.0566], ["Ga", 0.8359, 0.0019, 0.0563], ["Ga", 0.6671, 0.1677, 0.0557], ["Ga", 0.835, 0.5005, 0.0551], ["Ga", 0.0019, 0.8345, 0.0544], ["Ga", 0.0022, 0.3355, 0.055], ["N", 0.0, 0.5, 0.0694], ["N", 0.1667, 0.8333, 0.0694], ["N", 0.0, 0.0, 0.0694], ["N", 0.1667, 0.3333, 0.0694], ["N", 0.3333, 0.6667, 0.0694], ["N", 0.3333, 0.1667, 0.0694], ["N", 0.5, 0.5, 0.0694], ["N", 0.6667, 0.8333, 0.0694], ["N", 0.5, 0.0, 0.0694], ["N", 0.6667, 0.3333, 0.0694], ["N", 0.8333, 0.6667, 0.0694], ["N", 0.8333, 0.1667, 0.0694], ["Ga", 0.0, 0.5, 0.1114], ["Ga", 0.1667, 0.8333, 0.1114], ["Ga", 0.0, 0.0, 0.1114], ["Ga", 0.1667, 0.3333, 0.1114], ["Ga", 0.3333, 0.6667, 0.1114], ["Ga", 0.3333, 0.1667, 0.1114], ["Ga", 0.5, 0.5, 0.1114], ["Ga", 0.6667, 0.8333, 0.1114], ["Ga", 0.5, 0.0, 0.1114], ["Ga", 0.6667, 0.3333, 0.1114], ["Ga", 0.8333, 0.6667, 0.1114], ["Ga", 0.8333, 0.1667, 0.1114], ["N", 0.1667, 0.6667, 0.1251], ["N", 0.3333, 1.0, 0.1251], ["N", 0.1667, 0.1667, 0.1251], ["N", 0.3333, 0.5, 0.1251], ["N", 0.5, 0.8333, 0.1251], ["N", 0.5, 0.3333, 0.1251], ["N", 0.6667, 0.6667, 0.1251], ["N", 0.8333, 1.0, 0.1251], ["N", 0.6667, 0.1667, 0.1251], ["N", 0.8333, 0.5, 0.1251], ["N", 0.0, 0.8333, 0.1251], ["N", 1.0, 0.3333, 0.1251], ["Ga", 0.1667, 0.6667, 0.167], ["Ga", 0.3333, 1.0, 0.167], ["Ga", 0.1667, 0.1667, 0.167], ["Ga", 0.3333, 0.5, 0.167], ["Ga", 0.5, 0.8333, 0.167], ["Ga", 0.5, 0.3333, 0.167], ["Ga", 0.6667, 0.6667, 0.167], ["Ga", 0.8333, 1.0, 0.167], ["Ga", 0.6667, 0.1667, 0.167], ["Ga", 0.8333, 0.5, 0.167], ["Ga", 0.0, 0.8333, 0.167], ["Ga", 1.0, 0.3333, 0.167], ["N", 0.0, 0.5, 0.1808], ["N", 0.1667, 0.8333, 0.1808], ["N", 0.0, 0.0, 0.1808], ["N", 0.1667, 0.3333, 0.1808], ["N", 0.3333, 0.6667, 0.1808], ["N", 0.3333, 0.1667, 0.1808], ["N", 0.5, 0.5, 0.1808], ["N", 0.6667, 0.8333, 0.1808], ["N", 0.5, 0.0, 0.1808], ["N", 0.6667, 0.3333, 0.1808], ["N", 0.8333, 0.6667, 0.1808], ["N", 0.8333, 0.1667, 0.1808], ["Ga", 0.0, 0.5, 0.2227], ["Ga", 0.1667, 0.8333, 0.2227], ["Ga", 0.0, 0.0, 0.2227], ["Ga", 0.1667, 0.3333, 0.2227], ["Ga", 0.3333, 0.6667, 0.2227], ["Ga", 0.3333, 0.1667, 0.2227], ["Ga", 0.5, 0.5, 0.2227], ["Ga", 0.6667, 0.8333, 0.2227], ["Ga", 0.5, 0.0, 0.2227], ["Ga", 0.6667, 0.3333, 0.2227], ["Ga", 0.8333, 0.6667, 0.2227], ["Ga", 0.8333, 0.1667, 0.2227], ["N", 0.1667, 0.6667, 0.2364], ["N", 0.3333, 1.0, 0.2364], ["N", 0.1667, 0.1667, 0.2364], ["N", 0.3333, 0.5, 0.2364], ["N", 0.5, 0.8333, 0.2364], ["N", 0.5, 0.3333, 0.2364], ["N", 0.6667, 0.6667, 0.2364], ["N", 0.8333, 1.0, 0.2364], ["N", 0.6667, 0.1667, 0.2364], ["N", 0.8333, 0.5, 0.2364], ["N", 0.0, 0.8333, 0.2364], ["N", 1.0, 0.3333, 0.2364], ["H", 0.3333, 1.0, 0.2583], ["H", 0.1667, 0.1667, 0.2583], ["H", 0.3333, 0.5, 0.2583], ["H", 0.5, 0.8333, 0.2583], ["H", 0.6667, 0.6667, 0.2583], ["H", 0.6667, 0.1667, 0.2583], ["H", 0.8333, 0.5, 0.2583], ["H", 0.0, 0.8333, 0.2583], ["H", 1.0, 0.3333, 0.2583], ["O", 0.859, 0.1645, 0.7399], ["Zr", 0.1537, 0.1314, 0.6699], ["Zr", 0.8799, 0.5293, 0.8875], ["Zr", 0.1689, 0.6559, 0.9301], ["Zr", 0.1694, 0.6743, 0.662], ["O", 0.5046, 0.0265, 0.6406], ["O", 0.7543, 0.6604, 0.6838], ["O", 0.2182, 0.8326, 0.96], ["O", 0.2052, 0.0446, 0.9131], ["O", 0.661, 0.4672, 0.7522], ["O", 0.8648, 0.1608, 0.6417], ["Ga", 0.8081, 0.0006, 0.6635], ["O", 0.8318, 0.1756, 0.9619], ["O", 0.4045, 0.1788, 0.7388], ["Zr", 0.7524, 0.1788, 0.8704], ["Ga", 0.85, 0.4639, 0.8165], ["Ga", 0.9943, 0.916, 0.7704], ["O", 0.8493, 0.3387, 0.6882], ["O", 0.8432, 0.8374, 0.7969], ["Zr", 0.1862, 0.6482, 0.781], ["O", 0.188, 0.8046, 0.7469], ["O", 0.3007, 0.5431, 0.913], ["O", 0.1824, 0.5149, 0.6869], ["O", 0.3184, 0.1422, 0.9612], ["O", 0.0182, 0.6986, 0.9106], ["Ga", 0.4692, 0.3465, 0.7162], ["O", 0.674, 0.2389, 0.7402], ["O", 0.0346, 0.5273, 0.9592], ["O", 0.955, 0.7013, 0.8562], ["O", 0.3293, 0.6398, 0.748], ["O", 0.0698, 0.2137, 0.9127], ["Zr", 0.5233, 0.2534, 0.7742], ["O", 0.0827, 0.0663, 0.749], ["Ga", 0.7838, 0.1664, 0.7765], ["O", 0.2543, 0.9506, 0.8499], ["O", 0.9894, 0.6537, 0.6901], ["O", 0.3374, 0.6568, 0.9614], ["O", 0.6911, 0.8205, 0.7473], ["O", 0.6703, 0.8394, 0.6439], ["O", 0.1519, 0.298, 0.642], ["Ga", 0.0451, 0.1367, 0.8749], ["O", 0.6752, 0.3572, 0.9602], ["Zr", 0.4866, 0.2054, 0.661], ["Ga", 0.0387, 0.1921, 0.7359], ["Ga", 0.6868, 0.5246, 0.9437], ["O", 0.4774, 0.0758, 0.6909], ["O", 0.2924, 0.8123, 0.6909], ["O", 0.7155, 0.5173, 0.9062], ["O", 0.0557, 0.2175, 0.6947], ["Zr", 0.1211, 0.8733, 0.8828], ["O", 0.9992, 0.0412, 0.958], ["O", 0.813, 0.3804, 0.8511], ["Zr", 0.3548, 0.004, 0.9327], ["Zr", 0.0972, 0.2874, 0.8213], ["O", 0.4732, 0.9247, 0.7311], ["O", 0.3668, 0.8047, 0.797], ["O", 0.1877, 0.3238, 0.8634], ["Ga", 0.0158, 0.6937, 0.73], ["O", 0.1539, 0.96, 0.691], ["O", 0.1836, 0.3639, 0.7435], ["O", 0.917, 0.9567, 0.6846], ["O", 0.2817, 0.8441, 0.9054], ["Ga", 0.179, 0.1552, 0.9409], ["Zr", 0.6853, 0.2024, 0.9359], ["Ga", 0.7461, 0.1801, 0.7116], ["Zr", 0.3185, 0.9715, 0.7209], ["O", 0.6111, 0.3714, 0.6912], ["O", 0.0076, 0.4912, 0.6412], ["O", 0.5972, 0.0533, 0.8455], ["O", 0.3472, 0.7276, 0.6406], ["O", 0.8146, 0.6787, 0.9617], ["O", 0.7484, 0.3207, 0.789], ["O", 0.8545, 0.6461, 0.6382], ["Zr", 0.4887, 0.8959, 0.6749], ["O", 0.4439, 0.4907, 0.7263], ["O", 0.5208, 0.0396, 0.9614], ["O", 0.6726, 0.3391, 0.6393], ["O", 0.0926, 0.877, 0.7991], ["O", 0.3457, 0.2458, 0.6868], ["O", 0.3127, 0.149, 0.6379], ["Ga", 0.903, 0.1075, 0.9348], ["O", 0.9056, 0.7528, 0.7466], ["O", 0.5219, 0.6444, 0.783], ["O", 0.7664, 0.076, 0.9087], ["O", 0.036, 0.5728, 0.808], ["Ga", 0.6018, 0.663, 0.6672], ["O", 0.0122, 0.9666, 0.8694], ["Zr", 0.7886, 0.49, 0.67], ["O", 0.2175, 0.3316, 0.9603], ["Ga", 0.2305, 0.0343, 0.8191], ["O", 0.6916, 0.0255, 0.6887], ["O", 0.4858, 0.7061, 0.689], ["O", 0.1688, 0.1606, 0.8159], ["Ga", 0.9274, 0.7581, 0.8211], ["O", 0.9261, 0.1842, 0.8546], ["Ga", 0.3332, 0.5636, 0.7114], ["Zr", 0.9634, 0.8163, 0.6683], ["O", 0.9416, 0.2179, 0.7956], ["O", 0.7909, 0.5868, 0.8049], ["O", 0.4092, 0.09, 0.8013], ["Ga", 0.1551, 0.4103, 0.8932], ["O", 0.0666, 0.5106, 0.8942], ["O", 0.9849, 0.5312, 0.7481], ["O", 0.2181, 0.4778, 0.7995], ["O", 0.5199, 0.5146, 0.643], ["Ga", 0.4818, 0.9776, 0.8156], ["Zr", 0.3461, 0.4619, 0.77], ["Ga", 0.3551, 0.51, 0.9471], ["O", 0.6187, 0.0105, 0.7854], ["Ga", 0.8002, 0.4205, 0.7522], ["O", 0.0213, 0.9841, 0.6378], ["Zr", 0.7088, 0.6716, 0.7696], ["Zr", 0.0208, 0.3384, 0.6676], ["O", 0.803, 0.3258, 0.9037], ["Zr", 0.5273, 0.8264, 0.7606], ["O", 0.5156, 0.5113, 0.9594], ["O", 0.5291, 0.1256, 0.9091], ["O", 0.4307, 0.3524, 0.7858], ["O", 0.1292, 0.8074, 0.6403]]}, "structure_after_r2scan": {"lattice_angstrom": [[9.567, 5.524, 0.0], [-9.567, 5.524, 0.0], [0.0, 0.0, 46.647]], "sites_fractional": [["Ga", 0.9992, 0.4957, 0.6014], ["Ga", 0.1613, 0.8308, 0.6017], ["Ga", 0.0022, 0.9966, 0.5999], ["Ga", 0.1666, 0.3282, 0.6033], ["Ga", 0.335, 0.6722, 0.6027], ["Ga", 0.3293, 0.1626, 0.5994], ["Ga", 0.501, 0.5003, 0.6042], ["Ga", 0.6663, 0.8305, 0.6019], ["Ga", 0.4993, 0.0008, 0.6015], ["Ga", 0.6673, 0.3321, 0.6004], ["Ga", 0.8348, 0.6624, 0.6001], ["Ga", 0.8358, 0.1637, 0.6025], ["N", 0.1653, 0.6643, 0.5882], ["N", 0.3305, 0.9951, 0.5875], ["N", 0.1655, 0.166, 0.5867], ["N", 0.3324, 0.5008, 0.5902], ["N", 0.5025, 0.8348, 0.5882], ["N", 0.4991, 0.333, 0.5882], ["N", 0.667, 0.6652, 0.5883], ["N", 0.8329, 0.9968, 0.5883], ["N", 0.6697, 0.1655, 0.5882], ["N", 0.8343, 0.4954, 0.587], ["N", 0.9982, 0.8297, 0.5863], ["N", 0.0011, 0.3302, 0.5885], ["Ga", 0.1666, 0.6665, 0.5462], ["Ga", 0.3327, 0.9988, 0.5458], ["Ga", 0.1663, 0.1671, 0.5454], ["Ga", 0.3332, 0.5001, 0.5472], ["Ga", 0.5003, 0.8335, 0.5461], ["Ga", 0.5001, 0.3342, 0.5461], ["Ga", 0.6664, 0.6664, 0.5463], ["Ga", 0.833, 0.9995, 0.5461], ["Ga", 0.6675, 0.1665, 0.5461], ["Ga", 0.8338, 0.4995, 0.5455], ["Ga", 0.0001, 0.8329, 0.5452], ["Ga", 0.0004, 0.3328, 0.5463], ["N", 0.0, 0.5, 0.5321], ["N", 0.1667, 0.8333, 0.5321], ["N", 0.0, 0.0, 0.5321], ["N", 0.1667, 0.3333, 0.5321], ["N", 0.3333, 0.6667, 0.5321], ["N", 0.3333, 0.1667, 0.5321], ["N", 0.5, 0.5, 0.5321], ["N", 0.6667, 0.8333, 0.5321], ["N", 0.5, 0.0, 0.5321], ["N", 0.6667, 0.3333, 0.5321], ["N", 0.8333, 0.6667, 0.5321], ["N", 0.8333, 0.1667, 0.5321], ["Ga", 0.0, 0.5, 0.4901], ["Ga", 0.1667, 0.8333, 0.4901], ["Ga", 0.0, 0.0, 0.4901], ["Ga", 0.1667, 0.3333, 0.4901], ["Ga", 0.3333, 0.6667, 0.4901], ["Ga", 0.3333, 0.1667, 0.4901], ["Ga", 0.5, 0.5, 0.4901], ["Ga", 0.6667, 0.8333, 0.4901], ["Ga", 0.5, 0.0, 0.4901], ["Ga", 0.6667, 0.3333, 0.4901], ["Ga", 0.8333, 0.6667, 0.4901], ["Ga", 0.8333, 0.1667, 0.4901], ["N", 0.1667, 0.6667, 0.4764], ["N", 0.3333, 1.0, 0.4764], ["N", 0.1667, 0.1667, 0.4764], ["N", 0.3333, 0.5, 0.4764], ["N", 0.5, 0.8333, 0.4764], ["N", 0.5, 0.3333, 0.4764], ["N", 0.6667, 0.6667, 0.4764], ["N", 0.8333, 1.0, 0.4764], ["N", 0.6667, 0.1667, 0.4764], ["N", 0.8333, 0.5, 0.4764], ["N", 0.0, 0.8333, 0.4764], ["N", 1.0, 0.3333, 0.4764], ["Ga", 0.1667, 0.6667, 0.4345], ["Ga", 0.3333, 1.0, 0.4345], ["Ga", 0.1667, 0.1667, 0.4345], ["Ga", 0.3333, 0.5, 0.4345], ["Ga", 0.5, 0.8333, 0.4345], ["Ga", 0.5, 0.3333, 0.4345], ["Ga", 0.6667, 0.6667, 0.4345], ["Ga", 0.8333, 1.0, 0.4345], ["Ga", 0.6667, 0.1667, 0.4345], ["Ga", 0.8333, 0.5, 0.4345], ["Ga", 0.0, 0.8333, 0.4345], ["Ga", 1.0, 0.3333, 0.4345], ["N", 0.0, 0.5, 0.4207], ["N", 0.1667, 0.8333, 0.4207], ["N", 0.0, 0.0, 0.4207], ["N", 0.1667, 0.3333, 0.4207], ["N", 0.3333, 0.6667, 0.4207], ["N", 0.3333, 0.1667, 0.4207], ["N", 0.5, 0.5, 0.4207], ["N", 0.6667, 0.8333, 0.4207], ["N", 0.5, 0.0, 0.4207], ["N", 0.6667, 0.3333, 0.4207], ["N", 0.8333, 0.6667, 0.4207], ["N", 0.8333, 0.1667, 0.4207], ["Ga", 0.0, 0.5, 0.3788], ["Ga", 0.1667, 0.8333, 0.3788], ["Ga", 0.0, 0.0, 0.3788], ["Ga", 0.1667, 0.3333, 0.3788], ["Ga", 0.3333, 0.6667, 0.3788], ["Ga", 0.3333, 0.1667, 0.3788], ["Ga", 0.5, 0.5, 0.3788], ["Ga", 0.6667, 0.8333, 0.3788], ["Ga", 0.5, 0.0, 0.3788], ["Ga", 0.6667, 0.3333, 0.3788], ["Ga", 0.8333, 0.6667, 0.3788], ["Ga", 0.8333, 0.1667, 0.3788], ["N", 0.1667, 0.6667, 0.3651], ["N", 0.3333, 1.0, 0.3651], ["N", 0.1667, 0.1667, 0.3651], ["N", 0.3333, 0.5, 0.3651], ["N", 0.5, 0.8333, 0.3651], ["N", 0.5, 0.3333, 0.3651], ["N", 0.6667, 0.6667, 0.3651], ["N", 0.8333, 1.0, 0.3651], ["N", 0.6667, 0.1667, 0.3651], ["N", 0.8333, 0.5, 0.3651], ["N", 0.0, 0.8333, 0.3651], ["N", 1.0, 0.3333, 0.3651], ["H", 0.3333, 1.0, 0.3432], ["H", 0.1667, 0.1667, 0.3432], ["H", 0.3333, 0.5, 0.3432], ["H", 0.5, 0.8333, 0.3432], ["H", 0.6667, 0.6667, 0.3432], ["H", 0.6667, 0.1667, 0.3432], ["H", 0.8333, 0.5, 0.3432], ["H", 0.0, 0.8333, 0.3432], ["H", 1.0, 0.3333, 0.3432], ["Ga", 0.0033, 0.5046, 0.9976], ["Ga", 0.1718, 0.8346, 0.9978], ["Ga", 0.9983, 0.003, 0.9975], ["Ga", 0.1697, 0.3328, 0.9992], ["Ga", 0.3291, 0.6678, 0.9994], ["Ga", 0.3322, 0.1656, 0.9997], ["Ga", 0.4997, 0.5015, 0.9997], ["Ga", 0.665, 0.832, 0.0066], ["Ga", 0.5005, 0.0066, 0.9999], ["Ga", 0.6682, 0.3399, 0.0004], ["Ga", 0.8358, 0.6698, 0.9989], ["Ga", 0.8348, 0.172, 0.0011], ["N", 0.1668, 0.6689, 0.0142], ["N", 0.3337, 0.0013, 0.0142], ["N", 0.164, 0.1651, 0.0134], ["N", 0.334, 0.5019, 0.0134], ["N", 0.4992, 0.8366, 0.013], ["N", 0.4984, 0.3349, 0.0134], ["N", 0.6651, 0.6661, 0.0148], ["N", 0.8328, 0.0012, 0.0133], ["N", 0.6686, 0.1723, 0.0141], ["N", 0.8369, 0.5039, 0.0135], ["N", 0.0036, 0.839, 0.0115], ["N", 0.0047, 0.3369, 0.0128], ["Ga", 0.166, 0.667, 0.0552], ["Ga", 0.3325, 0.9997, 0.0554], ["Ga", 0.1664, 0.1665, 0.0551], ["Ga", 0.3333, 0.5001, 0.0552], ["Ga", 0.4977, 0.8336, 0.0559], ["Ga", 0.4995, 0.3331, 0.0553], ["Ga", 0.6665, 0.6647, 0.0564], ["Ga", 0.8354, 0.0017, 0.0561], ["Ga", 0.6665, 0.1677, 0.0556], ["Ga", 0.8346, 0.5006, 0.0551], ["Ga", 0.0014, 0.8345, 0.0542], ["Ga", 0.0019, 0.3355, 0.0549], ["N", 0.0, 0.5, 0.0694], ["N", 0.1667, 0.8333, 0.0694], ["N", 0.0, 0.0, 0.0694], ["N", 0.1667, 0.3333, 0.0694], ["N", 0.3333, 0.6667, 0.0694], ["N", 0.3333, 0.1667, 0.0694], ["N", 0.5, 0.5, 0.0694], ["N", 0.6667, 0.8333, 0.0694], ["N", 0.5, 0.0, 0.0694], ["N", 0.6667, 0.3333, 0.0694], ["N", 0.8333, 0.6667, 0.0694], ["N", 0.8333, 0.1667, 0.0694], ["Ga", 0.0, 0.5, 0.1114], ["Ga", 0.1667, 0.8333, 0.1114], ["Ga", 0.0, 0.0, 0.1114], ["Ga", 0.1667, 0.3333, 0.1114], ["Ga", 0.3333, 0.6667, 0.1114], ["Ga", 0.3333, 0.1667, 0.1114], ["Ga", 0.5, 0.5, 0.1114], ["Ga", 0.6667, 0.8333, 0.1114], ["Ga", 0.5, 0.0, 0.1114], ["Ga", 0.6667, 0.3333, 0.1114], ["Ga", 0.8333, 0.6667, 0.1114], ["Ga", 0.8333, 0.1667, 0.1114], ["N", 0.1667, 0.6667, 0.1251], ["N", 0.3333, 1.0, 0.1251], ["N", 0.1667, 0.1667, 0.1251], ["N", 0.3333, 0.5, 0.1251], ["N", 0.5, 0.8333, 0.1251], ["N", 0.5, 0.3333, 0.1251], ["N", 0.6667, 0.6667, 0.1251], ["N", 0.8333, 1.0, 0.1251], ["N", 0.6667, 0.1667, 0.1251], ["N", 0.8333, 0.5, 0.1251], ["N", 0.0, 0.8333, 0.1251], ["N", 1.0, 0.3333, 0.1251], ["Ga", 0.1667, 0.6667, 0.167], ["Ga", 0.3333, 1.0, 0.167], ["Ga", 0.1667, 0.1667, 0.167], ["Ga", 0.3333, 0.5, 0.167], ["Ga", 0.5, 0.8333, 0.167], ["Ga", 0.5, 0.3333, 0.167], ["Ga", 0.6667, 0.6667, 0.167], ["Ga", 0.8333, 1.0, 0.167], ["Ga", 0.6667, 0.1667, 0.167], ["Ga", 0.8333, 0.5, 0.167], ["Ga", 0.0, 0.8333, 0.167], ["Ga", 1.0, 0.3333, 0.167], ["N", 0.0, 0.5, 0.1808], ["N", 0.1667, 0.8333, 0.1808], ["N", 0.0, 0.0, 0.1808], ["N", 0.1667, 0.3333, 0.1808], ["N", 0.3333, 0.6667, 0.1808], ["N", 0.3333, 0.1667, 0.1808], ["N", 0.5, 0.5, 0.1808], ["N", 0.6667, 0.8333, 0.1808], ["N", 0.5, 0.0, 0.1808], ["N", 0.6667, 0.3333, 0.1808], ["N", 0.8333, 0.6667, 0.1808], ["N", 0.8333, 0.1667, 0.1808], ["Ga", 0.0, 0.5, 0.2227], ["Ga", 0.1667, 0.8333, 0.2227], ["Ga", 0.0, 0.0, 0.2227], ["Ga", 0.1667, 0.3333, 0.2227], ["Ga", 0.3333, 0.6667, 0.2227], ["Ga", 0.3333, 0.1667, 0.2227], ["Ga", 0.5, 0.5, 0.2227], ["Ga", 0.6667, 0.8333, 0.2227], ["Ga", 0.5, 0.0, 0.2227], ["Ga", 0.6667, 0.3333, 0.2227], ["Ga", 0.8333, 0.6667, 0.2227], ["Ga", 0.8333, 0.1667, 0.2227], ["N", 0.1667, 0.6667, 0.2364], ["N", 0.3333, 1.0, 0.2364], ["N", 0.1667, 0.1667, 0.2364], ["N", 0.3333, 0.5, 0.2364], ["N", 0.5, 0.8333, 0.2364], ["N", 0.5, 0.3333, 0.2364], ["N", 0.6667, 0.6667, 0.2364], ["N", 0.8333, 1.0, 0.2364], ["N", 0.6667, 0.1667, 0.2364], ["N", 0.8333, 0.5, 0.2364], ["N", 0.0, 0.8333, 0.2364], ["N", 1.0, 0.3333, 0.2364], ["H", 0.3333, 1.0, 0.2583], ["H", 0.1667, 0.1667, 0.2583], ["H", 0.3333, 0.5, 0.2583], ["H", 0.5, 0.8333, 0.2583], ["H", 0.6667, 0.6667, 0.2583], ["H", 0.6667, 0.1667, 0.2583], ["H", 0.8333, 0.5, 0.2583], ["H", 0.0, 0.8333, 0.2583], ["H", 1.0, 0.3333, 0.2583], ["O", 0.8456, 0.1155, 0.74], ["Zr", 0.1589, 0.1341, 0.6699], ["Zr", 0.8574, 0.5191, 0.8882], ["Zr", 0.1514, 0.6496, 0.9293], ["Zr", 0.1573, 0.6697, 0.6635], ["O", 0.5004, 0.0258, 0.6406], ["O", 0.7421, 0.6507, 0.6843], ["O", 0.2073, 0.8304, 0.9597], ["O", 0.1946, 0.0432, 0.9135], ["O", 0.6128, 0.4428, 0.7508], ["O", 0.8599, 0.1569, 0.6424], ["Ga", 0.7946, 0.9945, 0.6633], ["O", 0.825, 0.1748, 0.962], ["O", 0.3902, 0.1712, 0.7416], ["Zr", 0.712, 0.1623, 0.8721], ["Ga", 0.7966, 0.4411, 0.8185], ["Ga", 0.9761, 0.8804, 0.7694], ["O", 0.8474, 0.325, 0.6897], ["O", 0.8254, 0.8273, 0.7955], ["Zr", 0.1392, 0.6359, 0.7848], ["O", 0.1501, 0.7838, 0.7471], ["O", 0.2787, 0.5299, 0.9117], ["O", 0.174, 0.5104, 0.6879], ["O", 0.3092, 0.1406, 0.9609], ["O", 0.9939, 0.6888, 0.9126], ["Ga", 0.4663, 0.3448, 0.7199], ["O", 0.6804, 0.2122, 0.7437], ["O", 0.0241, 0.521, 0.9593], ["O", 0.9207, 0.6917, 0.8581], ["O", 0.2935, 0.6184, 0.7484], ["O", 0.054, 0.2127, 0.9103], ["Zr", 0.47, 0.241, 0.781], ["O", 0.0776, 0.0193, 0.7453], ["Ga", 0.7475, 0.13, 0.7729], ["O", 0.213, 0.9358, 0.8525], ["O", 0.9767, 0.6445, 0.6904], ["O", 0.3268, 0.6528, 0.9605], ["O", 0.6474, 0.7987, 0.7488], ["O", 0.6609, 0.8328, 0.6433], ["O", 0.148, 0.2948, 0.6428], ["Ga", 0.0084, 0.1292, 0.8715], ["O", 0.6655, 0.3548, 0.9606], ["Zr", 0.4822, 0.198, 0.6636], ["Ga", 0.028, 0.1499, 0.7376], ["Ga", 0.6729, 0.521, 0.944], ["O", 0.4562, 0.0572, 0.6923], ["O", 0.2841, 0.7999, 0.693], ["O", 0.6926, 0.5085, 0.9065], ["O", 0.0664, 0.218, 0.6983], ["Zr", 0.0858, 0.8653, 0.8856], ["O", 0.991, 0.0431, 0.9577], ["O", 0.7683, 0.3637, 0.8534], ["Zr", 0.3433, 1.0, 0.932], ["Zr", 0.0512, 0.2656, 0.815], ["O", 0.4349, 0.9176, 0.7394], ["O", 0.3283, 0.7872, 0.7997], ["O", 0.1422, 0.3157, 0.8579], ["Ga", 0.9814, 0.6652, 0.7307], ["O", 0.1435, 0.9556, 0.6894], ["O", 0.1209, 0.2729, 0.7669], ["O", 0.8983, 0.9475, 0.685], ["O", 0.2602, 0.8374, 0.9056], ["Ga", 0.1696, 0.1557, 0.9403], ["Zr", 0.6758, 0.1981, 0.9371], ["Ga", 0.7528, 0.167, 0.7127], ["Zr", 0.2971, 0.9612, 0.7243], ["O", 0.6074, 0.3636, 0.6936], ["O", 0.0055, 0.483, 0.6422], ["O", 0.5548, 0.0388, 0.8475], ["O", 0.3373, 0.7242, 0.6414], ["O", 0.8032, 0.6752, 0.9618], ["O", 0.6767, 0.3101, 0.7921], ["O", 0.8465, 0.6441, 0.6388], ["Zr", 0.4742, 0.8898, 0.6738], ["O", 0.382, 0.4518, 0.7285], ["O", 0.5086, 0.0366, 0.9614], ["O", 0.665, 0.335, 0.6404], ["O", 0.0641, 0.8405, 0.7999], ["O", 0.346, 0.2406, 0.6888], ["O", 0.315, 0.1522, 0.6387], ["Ga", 0.8937, 0.1074, 0.9337], ["O", 0.8656, 0.72, 0.7464], ["O", 0.4897, 0.6277, 0.7863], ["O", 0.7457, 0.0676, 0.9103], ["O", 0.9828, 0.5587, 0.81], ["Ga", 0.5956, 0.6598, 0.6669], ["O", 0.9756, 0.9574, 0.8752], ["Zr", 0.7785, 0.4872, 0.6707], ["O", 0.2081, 0.3293, 0.9598], ["Ga", 0.1817, 0.0067, 0.8209], ["O", 0.6745, 0.0139, 0.6887], ["O", 0.4818, 0.7035, 0.6893], ["O", 0.0976, 0.1132, 0.8175], ["Ga", 0.8928, 0.7358, 0.822], ["O", 0.8755, 0.1571, 0.8535], ["Ga", 0.3303, 0.5732, 0.7112], ["Zr", 0.9556, 0.8174, 0.669], ["O", 0.8815, 0.2381, 0.7972], ["O", 0.7439, 0.5718, 0.8071], ["O", 0.3617, 0.0653, 0.8037], ["Ga", 0.1328, 0.4042, 0.8904], ["O", 0.0506, 0.5105, 0.8931], ["O", 0.9399, 0.5055, 0.7506], ["O", 0.1784, 0.4791, 0.8001], ["O", 0.5131, 0.5114, 0.643], ["Ga", 0.447, 0.9607, 0.8171], ["Zr", 0.3064, 0.4501, 0.7722], ["Ga", 0.3424, 0.5067, 0.9456], ["O", 0.5907, 0.9854, 0.7892], ["Ga", 0.7537, 0.3957, 0.7559], ["O", 0.017, 0.9838, 0.6387], ["Zr", 0.6756, 0.6589, 0.7713], ["Zr", 0.0182, 0.3319, 0.6697], ["O", 0.7922, 0.3209, 0.9053], ["Zr", 0.4864, 0.8028, 0.7654], ["O", 0.5037, 0.51, 0.9591], ["O", 0.5234, 0.1172, 0.9082], ["O", 0.3863, 0.3457, 0.7928], ["O", 0.1246, 0.8031, 0.6406]]}, "definitions": "The barrier for holes is the channel's valence edge less the insulator's, and that for electrons is the insulator's conduction edge less the channel's. By our own rule, the glass's valence edge passes over one filled level for every 20 anions, which in oxides usually puts it 0.2 to 0.7 eV under the highest, and with nitrogen can put it further. Its conduction edge passes over up to as many empty levels that are spread over fewer than ten atoms.", "run_times": ["r²SCAN and HSE06 on the channel's crystal (4 atoms): 11 s on 16 vCPUs (Intel Xeon).", "melt, quench and vibrations of the glass with PET-MAD, 6 runs (110 atoms): 1,661 to 1,994 s each on 4 vCPUs (AMD EPYC).", "r²SCAN relaxation of the glass in the DFT code, 6 runs (110 atoms): 145 to 671 s each on 16 vCPUs (AMD EPYC, Intel Xeon).", "levels of the glass in the DFT code, once with HSE06 and twice with dielectric-dependent PBE0, 6 runs (110 atoms): 253 to 833 s each on 16 vCPUs (AMD EPYC, Intel Xeon).", "melt and quench of the insulator on the channel with PET-MAD, 10 runs (287 atoms): 957 to 2,162 s each on 16 vCPUs (AMD EPYC).", "r²SCAN relaxation of the stack in the DFT code, 10 runs (377 atoms): 324 to 609 s each on 16 vCPUs (AMD EPYC, Intel Xeon)."]}